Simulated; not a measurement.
{"material": "amorphous Zn₆₄Sn₃₁In₅ oxide", "nominal_atomic_percent": {"In": 2.14, "O": 57.17, "Sn": 13.28, "Zn": 27.41}, "how_its_cells_were_made": "The learned potential PET-MAD-S 1.6 cooled 6 melts of about 98 atoms (starting temperature 3200 to 3800 K) at 71 to 83 K/ps, with its pressure corrected to DFT's, to 45% of their starting temperature, and then to 300 K in a few ps. VASP, in r²SCAN+rVV10 without spin, then relaxed each glass's atoms and volume at 0 K. Springs kept the hot anions from pairing. So fast a quench leaves more disorder than a real glass has, and the composition may really crystallise or unmix.", "cell": "Number 3 of 6. One cell's values scatter about the glass's.", "atoms_in_the_cell": {"In": 2, "O": 56, "Sn": 13, "Zn": 27}, "structure": {"method": "A learned potential's quench, last relaxed in r²SCAN+rVV10 by our DFT code.", "cubic_cell_side_angstrom": 10.694, "positions_angstrom": {"In": [[1.48, 1.52, 9.84], [9.73, 6.83, 9.41]], "O": [[7.34, 4.75, 2.4], [4.69, 8.01, 2.77], [7.52, 7.61, 9.8], [7.22, 2.45, 8.36], [9.59, 4.6, 8.66], [1.6, 0.15, 3.16], [2.79, 3.88, 5.01], [2.37, 4.18, 8.46], [8.19, 10.15, 7.85], [0.22, 9.35, 7.64], [5.6, 6.12, 0.9], [2.99, 6.6, 6.38], [6.52, 5.75, 7.53], [1.49, 2.52, 0.94], [6.39, 2.05, 1.35], [5.88, 2.99, 4.36], [3.46, 1.27, 9.15], [8.52, 2.29, 3.33], [7.28, 4.55, 10.2], [5.93, 10.24, 9.37], [9.72, 0.15, 2.21], [4.34, 6.79, 9.27], [7.39, 9.89, 1.17], [2.41, 5.55, 0.74], [0.13, 8.33, 2.64], [5.27, 0.37, 6.61], [6.3, 0.09, 3.6], [10.6, 2.07, 8.54], [8.43, 3.21, 5.94], [8.1, 7.58, 2.64], [9.23, 3.05, 0.75], [3.8, 1.3, 4.34], [10.44, 7.97, 5.24], [2.36, 8.12, 1.08], [7.65, 8.6, 5.42], [5.26, 5.99, 4.34], [9.07, 7.09, 7.49], [2.38, 8.85, 5.06], [9.62, 8.91, 10.41], [4.5, 3.82, 10.36], [4.79, 3.52, 7.0], [10.13, 0.03, 5.41], [4.3, 0.14, 1.54], [0.51, 2.68, 4.03], [10.44, 5.44, 3.09], [1.11, 7.09, 8.92], [10.14, 6.31, 0.69], [4.38, 3.47, 2.28], [1.45, 10.39, 10.67], [2.22, 6.23, 3.55], [2.02, 1.25, 6.67], [0.28, 4.86, 6.18], [8.49, 0.94, 10.24], [5.08, 8.22, 5.91], [8.05, 5.7, 5.02], [2.9, 9.12, 8.1]], "Sn": [[3.73, 7.4, 4.57], [9.2, 8.9, 6.63], [5.08, 1.54, 2.9], [7.8, 9.67, 9.78], [8.27, 1.34, 1.53], [0.69, 9.49, 4.27], [7.64, 3.87, 4.21], [9.17, 8.92, 1.66], [5.97, 4.05, 0.98], [1.11, 6.67, 1.82], [1.05, 4.65, 4.4], [8.81, 2.87, 9.46], [6.23, 6.17, 9.49]], "Zn": [[3.93, 7.05, 0.96], [0.37, 0.52, 7.23], [9.23, 6.96, 4.09], [6.62, 0.71, 7.89], [6.63, 6.91, 5.9], [2.5, 5.86, 9.46], [2.06, 1.76, 4.83], [0.59, 3.87, 7.84], [4.07, 3.04, 8.71], [2.46, 10.0, 1.6], [1.56, 7.96, 6.97], [5.78, 9.48, 2.26], [4.38, 4.34, 4.04], [4.79, 2.04, 5.81], [9.55, 1.81, 4.92], [0.57, 1.57, 2.3], [2.95, 3.71, 0.92], [9.13, 5.28, 6.71], [3.25, 4.76, 6.75], [4.22, 7.83, 7.63], [6.72, 3.86, 7.21], [6.36, 6.68, 2.73], [4.62, 0.38, 10.38], [6.12, 9.84, 5.31], [9.2, 4.84, 1.51], [1.48, 8.92, 9.52], [3.43, 0.1, 7.38]]}}, "density": {"method": "The volume that VASP's r²SCAN+rVV10 gave after the learned potential's quench.", "known_error": "It was 4% from the measured density (root mean square) in 45 oxide glasses and dense films.", "g_per_cm3": 6.02}, "thermal_conductivity": {"method": "Calculated by the harmonic theory of Allen and Feldman, in r²SCAN+rVV10 without spin, by our plane-wave PAW DFT code. That relaxed the cell's atoms again at its volume, to 0.003 eV/Å, and found its force constants by perturbation theory, at 500 eV and Γ. They were interpolated to 4×4×4 wavevectors, with the long-ranged forces of the Born charges. A mode's diffusivity sums its couplings to the others by the heat flux, and we gave that sum's delta function a Gaussian's standard deviation of 0.98 meV, which is four spacings of the lower half of the modes. The modes have Bose–Einstein statistics, and the structure is frozen at every temperature. Anharmonicity, the long free paths of sound waves, any electrons' heat and a film's interfaces are left out.", "known_error": "It usually reads low, and it failed its check on films. For about 55 bulk oxide glasses at room temperature, it gave a median 0.8 of the measured value, and 0.65 to 1.1 for eight in ten. About a quarter of those were measured as diffusivities, which we multiplied by our own heat capacities. For 19 oxide and nitride films the median was 0.8 too, but that range was 0.5 to 1.6, and it predicted the changes between one laboratory's films no better than assuming none. In–Zn and In–Ga–Zn oxides read 0.45 to 0.75, and no oxide of Hf or Zr could be checked. Other temperatures are nearly unchecked, and the cold values can be much lower still, as Si₃N₄'s was at 100 K.", "at_300_k_w_per_m_k": 0.749, "along_x_y_and_z_at_300_k_w_per_m_k": [0.754, 0.74, 0.753], "by_temperature_w_per_m_k": {"100 K": 0.445, "150 K": 0.57, "200 K": 0.653, "250 K": 0.71, "300 K": 0.749, "400 K": 0.796, "500 K": 0.821, "600 K": 0.836}}, "dielectric_response": {"method": "Perturbation theory in r²SCAN+rVV10 by our DFT code, on a shifted 2×2×2 mesh, with the ions' part from the harmonic modes at Γ. One soft mode can dominate that part in a cell.", "known_error": "These weren't themselves checked against measurements. In 356 oxide cells both constants were a median 2% above those of a method in VASP, whose static constant erred by about 25% against measured oxides. That one was 1.6 to 1.8 times too high for five of nine films with much La or Zr, and only 0.4 to 0.6 of the four highest measured constants, those of Nb₂O₅, SrTa₂O₆, LaLuO₃ and a bismuth borate.", "electronic_dielectric_constant": 4.3, "static_dielectric_constant": 14.5, "mean_born_charges_e": {"In": 3.21, "O": -2.06, "Sn": 3.93, "Zn": 2.15}}, "run_times": ["r²SCAN+rVV10 relaxation, perturbation theory with a field and Allen–Feldman sums in our DFT code (98 atoms): 588 s on 16 vCPUs (AMD EPYC)."]}